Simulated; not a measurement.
{"series": "CH3C(C)C(C)CH2* → CH2C(C)C(C)CH2* + H* on Ru(0001)", "what_changes": "the layer that covers the face", "about": "These values are gathered from the members' own records, and the series may have further members that aren't given here. A pair of members is compared in the methods that have both. The methods disagree on it if two put it in opposite orders, each by more than any stated margin, and it's otherwise too close to tell if one is within that margin. Signs are counted likewise. A percentage is null where the mean size is within the margin. Agreement between methods doesn't show that they're right.", "quantities": [{"quantity": "the top above the reactants, in eV", "methods_and_checks": ["Plane-wave PAW DFT. rev-vdW-DF2 made the structures and vibrations, from starts that learned potentials proposed, and r²SCAN+rVV10, optB88-vdW and RPBE are single points on those structures. optB88-vdW is close kin to rev-vdW-DF2, so their agreement shows little. RPBE has no dispersion, so it binds large fragments too weakly, to the slab and to each other. A star marks what is adsorbed. Energies are electronic, with no zero-point energy unless they say so. PET-MAD ran with D3 dispersion. A covered cell keeps its whole layer, and no barrier to getting through that is counted. Against 15 barriers of small molecules on Ru, Rh, Ir and NiAl, derived from measurements (three are those of functionals that match molecular beams, one of them RPBE), the mean absolute error was 0.41 eV (46% of the mean size) in rev-vdW-DF2, 0.50 (55%) in r²SCAN+rVV10, 0.35 (39%) in optB88-vdW and 0.16 (18%) in RPBE. On average rev-vdW-DF2 put the 7 from the gas 0.56 eV (77%) too low, the 5 splittings on the surface 0.29 eV (31%) too low and the 3 recombinations 0.28 eV (22%) too high. In rev-vdW-DF2, 29 differences between them of over 0.2 eV (0.87 on average) were 58% off, and 86% had the right sign. So rev-vdW-DF2 missed our pass mark (0.2 eV and 25%, with differences under 50% off and 85% right in sign). RPBE met it. Trends between faces are barely tested. No measured case had a halogen, a precursor or a large ligand, or was on Mo or a silicide. That check is of clean faces. Among spectators only two values were checked, water's binding among O on Ru and CO's barrier to burning among O on Rh (with 0.44 of a layer, against the measured 0.5), and the mean absolute error was 0.18 eV (20% of the mean size) in rev-vdW-DF2, 0.33 (37%) in r²SCAN+rVV10, 0.18 (21%) in optB88-vdW and 0.27 (30%) in RPBE. These are too few for a pass."], "members": [{"member": "none", "rev-vdW-DF2": 0.9, "r²SCAN+rVV10": 0.86, "optB88-vdW": 1.0, "RPBE": 1.12}, {"member": "O*, 4 in the cell, or 3.9 a nm²", "note": "Its own record lists doubts. ", "rev-vdW-DF2": 1.0, "r²SCAN+rVV10": 0.94, "optB88-vdW": 1.11, "RPBE": 1.23}], "agreement": {"margin": 0.05, "all methods but RPBE": {"on_each_member's_sign": {"agree": 2, "disagree": 0}, "on_each_pair's_order": {"agree": 1, "disagree": 0}}, "all methods": {"on_each_member's_sign": {"agree": 2, "disagree": 0}, "on_each_pair's_order": {"agree": 1, "disagree": 0}}, "r²SCAN+rVV10 against rev-vdW-DF2": {"on_each_member's_sign": {"agree": 2, "disagree": 0}, "on_each_pair's_order": {"agree": 1, "disagree": 0}, "mean_difference": -0.05, "mean_absolute_difference_as_percent_of_the_mean_size": 5.3, "mean_absolute_difference_in_changes_between_members_as_percent_of_their_mean_size": 20.0}, "optB88-vdW against rev-vdW-DF2": {"on_each_member's_sign": {"agree": 2, "disagree": 0}, "on_each_pair's_order": {"agree": 1, "disagree": 0}, "mean_difference": 0.105, "mean_absolute_difference_as_percent_of_the_mean_size": 11.1, "mean_absolute_difference_in_changes_between_members_as_percent_of_their_mean_size": 10.0}, "RPBE against rev-vdW-DF2": {"on_each_member's_sign": {"agree": 2, "disagree": 0}, "on_each_pair's_order": {"agree": 1, "disagree": 0}, "mean_difference": 0.225, "mean_absolute_difference_as_percent_of_the_mean_size": 23.7, "mean_absolute_difference_in_changes_between_members_as_percent_of_their_mean_size": 10.0}}}]}